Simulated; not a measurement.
{"formula": "C7H13Cl3HgN2", "space_group": "Cc", "property": "orbital make-up of the electronic states", "method": {"name": "r²SCAN+rVV10, with Löwdin's projections of the states", "program": "our DFT code", "known_error": "In our tests on 61 crystals, our DFT code and VASP agreed within 0.05 eV on a centre and 1 point on a share nine times in ten, but another choice of orbitals often changes a share by 10 to 60% of itself, and typically moves a centre by 0.1 eV, or by 0.3 for an early metal's d and 0.7 for a metal's p."}, "notes": ["Our DFT code projects the states on free atoms' orbitals, made orthogonal by Löwdin's method, and our own script averages over energy, so counts and shares are approximate.", "A shell's centre is the mean energy of the middle 80% of its filled states, over all its element's atoms, and its marks are the means around their 10% and 90% points. Its count includes its share of the bonds, so a formally empty shell has one too.", "Energies are from the valence-band top, and states are counted down to −12 eV, or −17 for Hg 5d. A shell may have gaps between its marks, so its centre is a mean and needn't be a level. Weight in a distant band can pull a mark far out, and the centre too.", "The shares of the highest filled and the lowest empty state are means over any states that are degenerate with them. Those within 0.3 eV can differ, since a flatter band nearby can outweigh that state.", "These states are calculated without spin–orbit coupling, which would split Hg 5d.", "The remaining notes are on the crystal's structure and ground state.", "The gap in r²SCAN+rVV10 is typically 20 to 30% too narrow, by our tests."], "caution": "Some of these results are doubtful; see the notes after them.", "structure": {"cell": {"a": 16.46, "b": 10.576, "c": 7.331, "beta": 108.63}, "sites": [["N", "4a", 0, 0.1348, 0], ["N", "4a", 0.1068, 0.2012, 0.9151], ["H", "4a", 0.0216, 0.3341, 0.9807], ["H", "4a", 0.0193, 0.0643, 0.4797], ["H", "4a", 0.0953, 0.2695, 0.5598], ["H", "4a", 0.1587, 0.0204, 0.8754], ["H", "4a", 0.1429, 0.3828, 0.8777], ["H", "4a", 0.1885, 0.174, 0.6381], ["H", "4a", 0.1858, 0.4632, 0.6055], ["H", "4a", 0.2108, 0.3576, 0.4442], ["H", "4a", 0.2293, 0.2746, 0.9609], ["H", "4a", 0.2797, 0.3698, 0.6853], ["H", "4a", 0.3663, 0.3651, 0.4052], ["H", "4a", 0.4157, 0.2786, 0.6205], ["H", "4a", 0.4161, 0.4473, 0.6253], ["Hg", "4a", 0.3849, 0.0729, -0.0088], ["C", "4a", 0.0402, 0.2376, 0.9682], ["C", "4a", 0.0414, 0.0295, 0.9631], ["C", "4a", 0.109, 0.0712, 0.9109], ["C", "4a", 0.1621, 0.2671, 0.6531], ["C", "4a", 0.1646, 0.2874, 0.8604], ["C", "4a", 0.2129, 0.3704, 0.5933], ["C", "4a", 0.419, 0.3641, 0.5407], ["Cl", "4a", 0.2878, 0.0886, 0.3131], ["Cl", "4a", 0.4026, 0.2972, 0.0384], ["Cl", "4a", 0.497, 0.0449, 0.7758]], "relaxed_in": "r²SCAN+rVV10", "starting_structure": "a measured one from the Crystallography Open Database"}, "values": {"filled_shells": {"N 2p": {"electrons_per_atom": 3.1, "centre_eV": -5.85, "lower_mark_eV": -10.7, "upper_mark_eV": -1.4}, "H 1s": {"electrons_per_atom": 0.7, "centre_eV": -5.16, "lower_mark_eV": -10.0, "upper_mark_eV": -2.2}, "Hg 5d": {"electrons_per_atom": 9.9, "centre_eV": -5.14, "lower_mark_eV": -5.7, "upper_mark_eV": -3.2}, "C 2p": {"electrons_per_atom": 3.0, "centre_eV": -4.59, "lower_mark_eV": -8.7, "upper_mark_eV": -1.2}, "Cl 3p": {"electrons_per_atom": 5.6, "centre_eV": -1.21, "lower_mark_eV": -3.6, "upper_mark_eV": -0.4}}, "shares_within_0.3_eV_of_the_valence_band_top_percent": {"Cl 3p": 47, "C 2p": 43, "Hg 5d": 5, "N 2p": 3, "H 1s": 1, "the rest": 1}, "shares_within_0.3_eV_of_the_conduction_band_bottom_percent": {"Cl 3p": 34, "H 1s": 2, "C 2p": 2, "Hg 5d": 2, "the rest": 61}, "shares_of_the_highest_filled_state_percent": {"C 2p": 72, "Cl 3p": 21, "N 2p": 4, "Hg 5d": 1, "H 1s": 1, "the rest": 1}, "shares_of_the_lowest_empty_state_percent": {"Cl 3p": 32, "H 1s": 4, "C 2p": 3, "Hg 5d": 2, "the rest": 60}}, "ground_state": {"method": "r²SCAN+rVV10", "program": "our DFT code", "energy_above_hull_meV_per_atom": 170, "magnetic_order": "none"}, "notes_on_the_results": {"notes": ["What a shell has below the lowest energy that is counted, as in the 2s bands of N, O and F, is left out, so its count can be short. That limit may run through a band here, so the marks and centres of N 2p may depend on it.", "The rest of the states lies in shells that aren't named, such as most elements' outer s, or in no orbital, as between the atoms. At the conduction-band bottom it is so large that the named shells are a poor description. Most metals' empty p shells aren't projected on, so their neighbours' counts and shares take in part of that weight.", "The remaining notes are on the crystal's structure and ground state.", "Its volume ends 7% smaller than in the measured structure from which it began. The calculation leaves out thermal and zero-point expansion."]}, "run_times": {"this_property": ["Our DFT code, r²SCAN+rVV10 single point with density of states (52 atoms, 36 k-points, 392-point k-mesh for the density of states): 3.4 min on 16 vCPUs (AMD EPYC)."]}}